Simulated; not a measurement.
{"material": "amorphous SiO₂/largely crystalline HfO₂ with an oxide layer of 50% Sn and 50% W, at 10.9×10¹⁴ cations/cm²", "family": "thinner and thicker dipole layers between amorphous silica and largely crystalline hafnia", "design": {"dopant": "W", "codopant": "Sn", "share": 50, "cations": 12}, "added_cations_1e14_per_cm2": {"Sn": 5.44, "W": 5.44}, "method": "Learned potentials made this structure. NEP89 quenched the two films, and PET-MAD relaxed them, and then, with every mass set to 25 u, melted the middle of the stack at 5000 K, held it at 3200 K for 4.5 ps, cooled it to 1400 K in 9 ps and then to 100 K, and relaxed it. r²SCAN at 500 eV (PAW, Γ point, dipole correction) then relaxed it for up to 12 steps, towards 0.12 eV/Å. Atoms tagged 0 stayed where the potentials put them, and those tagged 2 moved as one body. The undoped stacks' and crystalline oxides' values were calculated beforehand in the DFT code, with the same PAW files. A threshold shift is the vacuum step of a blank, which is the same stack with a layer of HfO₂, less this stack's. The blank's layer has as many cations as this one. What HSE06 adds to the blank is taken from a blank with eight. No cell was tested for whether bonds still join the silica to the hafnia.", "check_against_measurements": "At this dose the method failed its check. With La, Al and Y, mean shifts from the blank were 0.37 V off, where predicting no shift gives 0.29, though the three came out in the measured order. From the stack with no layer, which wasn't the check's zero, they were 0.20 V off. The measured values were interpolated or scaled from other doses, and the other elements and quantities are unchecked at this one. No measured shift was compared for Sn. No measured shift was compared for W.", "limits": "There is no silicon channel, gate metal or fixed charge, and the layer was put at the interface by hand. The potentials have no explicit long-range electrostatics. PET-MAD's energies favour large dipoles more than r²SCAN's do, so it probably exaggerates differences between layers. The slab's free faces can set its gap. The melt's height is fixed by an assumed volume for each oxide, which the added thickness mostly repeats.", "note": "This is one small glass. Its step scatters from glass to glass by 0.6 to 1.2 V, depending on the layer, so only the mean of many is a prediction. A state's shares are as the DFT code divides it among the atoms, and another division would give other shares.", "zero_of_the_shifts": "The blank only adds HfO₂ to HfO₂, which should shift nothing, yet its vacuum step lies 0.41 ± 0.05 V from that of the stack with no layer, for an unknown cause. So the zero of these shifts is unsure by about that much, and those from the blank were mostly more negative than the measured ones.", "threshold_shift_of_all_cells_V": {"mean": -0.424, "standard_error": 0.084, "cells": 115, "mean_from_the_stack_with_no_layer": -0.031}, "left_out_of_the_mean_because": "the gap was under 0.2 eV", "r2SCAN": {"vacuum_step_hafnia_less_silica_eV": -1.097, "slab_gap_eV": 0.008, "highest_filled_state_shares": {"O": 0.96, "Si": 0.0, "Hf": 0.03, "Sn": 0.0, "W": 0.0}, "lowest_empty_state_shares": {"O": 0.97, "Si": 0.01, "Hf": 0.01, "Sn": 0.01, "W": 0.01}, "threshold_shift_V": -0.302, "largest_force_left_eV_per_angstrom": 0.079, "dopants": {"Sn": {"effective_coordination_number": 4.64, "oxygen_bond_angstrom": 2.04, "share_of_its_oxygens_on_Si": 0.09, "share_of_its_oxygens_on_Hf": 0.41}, "W": {"effective_coordination_number": 4.49, "oxygen_bond_angstrom": 1.849, "share_of_its_oxygens_on_Si": 0.0, "share_of_its_oxygens_on_Hf": 0.62}}, "Si_O_Si_bridges": 47, "oxygens_on_one_Si": 3, "O_O_bonds": 0}, "structure_from_the_learned_potentials": {"cell_angstrom": [10.5, 10.5, 32.0], "elements": "O Si O O O Si Si Si Si O O Si O O Si O O Si O O O Si O O O O O Si Si Si O O O O O Si O Si O Si O O O Si Si O O O Si Si O O Si O Si O O O O O O Si O O Si O O O O O O Si Hf O O Hf O Hf O Hf O O Hf O Hf O O O O O Hf Hf Hf O O Hf O O O Hf O Hf O Hf O O O O Hf Hf Hf Hf O Hf O O O Hf O O O O O Hf O Hf O O O O Hf O O O O Hf O O O O O Hf O O Sn O Sn W O O Sn W Sn O O W O O O O O O O Sn O W O W O O W Sn O O O O O O O O O O O O O O", "tags": "000101101000011110101101111000110100010111000001100111101000011001010111222211211122221111112221221122221111221112222112212122111112211121222211111111111111111111111111111111111111111111", "positions_angstrom": [[9.705, 2.914, 5.361], [5.353, 4.503, 6.772], [2.316, 9.972, 5.886], [6.192, 3.566, 10.664], [0.91, 6.389, 7.702], [9.194, 6.279, 11.878], [5.176, 0.203, 13.062], [0.956, 6.766, 6.103], [1.577, 7.041, 11.727], [6.154, 0.969, 7.968], [7.594, 1.298, 5.799], [10.492, 2.656, 8.512], [0.578, 3.699, 7.416], [7.33, 8.517, 10.446], [4.963, 2.579, 11.092], [1.53, 7.252, 10.1], [2.237, 10.147, 10.315], [9.18, 1.547, 6.138], [5.318, 9.964, 10.007], [6.654, 5.392, 6.393], [1.155, 3.562, 11.615], [2.197, 9.98, 11.957], [1.204, 1.643, 8.89], [0.853, 0.239, 12.434], [8.046, 7.267, 12.592], [5.538, 1.562, 12.221], [9.015, 4.697, 11.88], [7.882, 5.614, 7.398], [3.874, 9.891, 6.423], [2.011, 6.292, 8.888], [6.689, 4.905, 16.349], [6.432, 6.188, 10.054], [5.508, 2.968, 6.255], [2.557, 5.788, 12.006], [10.183, 0.298, 5.788], [0.75, 9.684, 6.352], [4.953, 0.424, 5.72], [7.74, 7.149, 9.665], [9.308, 1.839, 7.736], [2.431, 4.378, 11.174], [10.152, 10.334, 10.179], [3.752, 3.531, 11.555], [0.666, 5.363, 5.28], [6.073, 1.426, 6.402], [3.725, 6.947, 6.585], [9.153, 5.271, 6.554], [5.13, 4.514, 8.393], [2.34, 4.855, 9.587], [10.002, 3.333, 11.684], [10.303, 4.247, 6.095], [4.221, 5.457, 6.128], [9.961, 3.353, 9.864], [1.006, 0.083, 9.315], [8.777, 9.836, 12.351], [6.329, 4.635, 9.495], [3.804, 10.355, 7.987], [9.298, 1.816, 11.67], [2.442, 7.147, 5.649], [4.506, 8.368, 6.348], [0.769, 9.697, 7.985], [0.193, 8.203, 5.886], [7.622, 8.771, 12.075], [6.132, 9.352, 12.545], [7.91, 7.113, 8.049], [4.909, 0.551, 8.937], [2.223, 8.392, 12.294], [7.689, 4.542, 8.619], [4.417, 1.852, 9.749], [3.37, 6.848, 8.181], [3.64, 10.406, 12.552], [0.138, 6.78, 12.386], [9.88, 0.346, 11.704], [0.87, 6.589, 26.282], [0.862, 2.586, 24.714], [0.87, 5.112, 24.898], [4.368, 1.335, 26.294], [0.87, 0.079, 20.403], [9.582, 4.911, 20.417], [2.62, 5.438, 26.714], [0.839, 10.346, 22.391], [10.071, 1.465, 22.633], [7.144, 1.897, 18.025], [6.118, 3.998, 25.188], [6.12, 0.186, 26.721], [0.867, 1.332, 26.294], [7.866, 10.365, 24.9], [4.717, 1.331, 17.297], [6.115, 6.27, 22.63], [2.371, 9.18, 23.095], [9.621, 3.916, 23.084], [7.785, 7.474, 22.588], [4.428, 7.455, 22.477], [7.869, 6.588, 26.285], [4.365, 7.835, 24.707], [0.868, 10.367, 24.893], [0.898, 3.082, 22.51], [2.617, 2.628, 26.668], [7.864, 2.588, 24.708], [7.993, 3.705, 20.984], [10.497, 3.084, 15.255], [6.121, 7.878, 26.662], [7.868, 1.336, 26.292], [4.369, 10.363, 24.905], [2.618, 3.996, 25.192], [7.623, 0.864, 21.699], [9.588, 6.636, 23.122], [2.221, 1.492, 22.33], [0.685, 8.308, 21.239], [6.118, 9.25, 25.19], [9.617, 9.252, 25.178], [4.096, 2.436, 22.585], [0.684, 8.913, 19.099], [6.165, 3.559, 22.926], [4.369, 6.582, 26.289], [2.612, 7.881, 26.659], [9.611, 2.632, 26.67], [7.864, 7.838, 24.7], [1.041, 1.679, 19.191], [2.655, 3.883, 23.127], [9.619, 5.443, 26.712], [4.368, 5.112, 24.899], [1.05, 1.241, 15.362], [9.619, 7.883, 26.649], [6.1, 10.191, 21.393], [4.365, 2.584, 24.709], [2.617, 9.249, 25.184], [5.475, 0.916, 19.835], [0.45, 3.238, 20.51], [9.824, 9.149, 23.127], [2.414, 7.817, 19.354], [8.158, 2.46, 22.591], [9.62, 0.188, 26.71], [6.119, 5.436, 26.713], [6.119, 8.827, 23.072], [1.296, 0.001, 17.964], [6.094, 4.692, 21.078], [2.614, 0.186, 26.713], [4.617, 8.705, 20.901], [7.868, 5.115, 24.897], [0.871, 7.837, 24.696], [6.115, 2.629, 26.663], [9.616, 4.0, 25.193], [8.001, 6.206, 20.803], [6.285, 7.288, 18.837], [7.728, 3.694, 17.494], [6.066, 3.854, 19.018], [8.133, 7.802, 19.272], [4.182, 7.605, 19.189], [6.988, 10.078, 17.129], [4.507, 9.144, 18.291], [6.256, 6.737, 16.86], [1.193, 10.006, 15.928], [5.014, 9.937, 16.411], [8.835, 2.413, 16.298], [4.619, 3.329, 20.889], [4.865, 2.253, 18.834], [9.158, 4.702, 18.477], [1.162, 2.974, 17.5], [3.911, 3.813, 17.572], [0.668, 5.684, 21.542], [2.088, 4.075, 15.259], [3.094, 2.05, 19.29], [5.536, 8.112, 15.706], [4.795, 8.252, 10.815], [10.036, 4.974, 15.864], [0.804, 7.193, 22.643], [8.268, 7.188, 17.245], [8.501, 0.546, 17.534], [2.562, 6.656, 22.878], [3.001, 9.8, 15.952], [2.31, 4.251, 16.997], [10.157, 6.42, 17.169], [1.574, 5.739, 17.692], [4.544, 6.239, 20.648], [4.991, 0.742, 22.573], [10.122, 3.185, 13.428], [9.59, 10.424, 16.283], [7.63, 8.72, 21.003], [9.13, 6.684, 10.289], [10.045, 7.009, 19.239], [9.07, 9.558, 18.772], [0.581, 8.27, 17.114], [4.276, 6.497, 17.766], [0.752, 9.053, 14.578], [9.606, 1.519, 18.697], [5.355, 0.33, 14.619]]}, "structure_after_r2SCAN": {"cell_angstrom": [10.5, 10.5, 32.0], "elements": "O Si O O O Si Si Si Si O O Si O O Si O O Si O O O Si O O O O O Si Si Si O O O O O Si O Si O Si O O O Si Si O O O Si Si O O Si O Si O O O O O O Si O O Si O O O O O O Si Hf O O Hf O Hf O Hf O O Hf O Hf O O O O O Hf Hf Hf O O Hf O O O Hf O Hf O Hf O O O O Hf Hf Hf Hf O Hf O O O Hf O O O O O Hf O Hf O O O O Hf O O O O Hf O O O O O Hf O O Sn O Sn W O O Sn W Sn O O W O O O O O O O Sn O W O W O O W Sn O O O O O O O O O O O O O O", "tags": "000101101000011110101101111000110100010111000001100111101000011001010111222211211122221111112221221122221111221112222112212122111112211121222211111111111111111111111111111111111111111111", "positions_angstrom": [[9.705, 2.914, 5.361], [5.353, 4.503, 6.772], [2.316, 9.972, 5.886], [6.172, 3.598, 10.667], [0.91, 6.389, 7.702], [9.196, 6.313, 11.87], [5.184, 0.232, 13.024], [0.956, 6.766, 6.103], [1.581, 7.051, 11.725], [6.154, 0.969, 7.968], [7.594, 1.298, 5.799], [10.492, 2.656, 8.512], [0.578, 3.699, 7.416], [7.351, 8.539, 10.441], [4.95, 2.596, 11.07], [1.525, 7.252, 10.103], [2.238, 10.133, 10.296], [9.18, 1.547, 6.138], [5.325, 9.964, 10.007], [6.654, 5.392, 6.393], [1.119, 3.638, 11.614], [2.206, 9.992, 11.933], [1.204, 1.643, 8.89], [0.879, 0.294, 12.405], [8.06, 7.304, 12.584], [5.547, 1.578, 12.181], [8.994, 4.727, 11.857], [7.882, 5.614, 7.398], [3.874, 9.891, 6.423], [2.011, 6.292, 8.888], [6.683, 5.026, 16.223], [6.448, 6.205, 10.052], [5.508, 2.968, 6.255], [2.579, 5.81, 12.005], [10.183, 0.298, 5.788], [0.75, 9.684, 6.352], [4.953, 0.424, 5.72], [7.751, 7.167, 9.658], [9.308, 1.839, 7.736], [2.435, 4.405, 11.173], [10.148, 10.364, 10.17], [3.722, 3.518, 11.557], [0.666, 5.363, 5.28], [6.073, 1.426, 6.402], [3.725, 6.947, 6.585], [9.153, 5.271, 6.554], [5.13, 4.514, 8.393], [2.334, 4.854, 9.587], [9.981, 3.382, 11.635], [10.303, 4.247, 6.095], [4.221, 5.457, 6.128], [9.936, 3.351, 9.86], [1.011, 0.081, 9.303], [8.793, 9.868, 12.343], [6.327, 4.653, 9.487], [3.804, 10.355, 7.987], [9.312, 1.848, 11.675], [2.442, 7.147, 5.649], [4.506, 8.368, 6.348], [0.769, 9.697, 7.985], [0.193, 8.203, 5.886], [7.632, 8.807, 12.062], [6.155, 9.391, 12.54], [7.91, 7.113, 8.049], [4.909, 0.551, 8.937], [2.184, 8.416, 12.304], [7.689, 4.542, 8.619], [4.405, 1.855, 9.738], [3.37, 6.848, 8.181], [3.656, 10.4, 12.519], [0.148, 6.761, 12.393], [9.901, 0.362, 11.695], [0.785, 6.76, 26.164], [0.776, 2.758, 24.596], [0.784, 5.283, 24.78], [4.282, 1.506, 26.176], [0.746, 0.233, 20.292], [9.549, 5.072, 20.332], [2.534, 5.61, 26.596], [0.696, 10.521, 22.27], [9.932, 1.641, 22.536], [7.045, 1.98, 17.846], [6.032, 4.169, 25.07], [6.034, 0.358, 26.602], [0.781, 1.503, 26.175], [7.78, 10.537, 24.781], [4.61, 1.43, 17.193], [6.149, 6.428, 22.496], [2.152, 9.239, 22.955], [9.54, 4.123, 22.936], [7.814, 7.734, 22.465], [4.472, 7.559, 22.397], [7.783, 6.759, 26.166], [4.279, 8.007, 24.588], [0.782, 10.538, 24.774], [0.824, 3.234, 22.415], [2.531, 2.8, 26.55], [7.778, 2.759, 24.59], [7.924, 3.892, 20.862], [10.498, 3.177, 15.234], [6.035, 8.049, 26.544], [7.782, 1.508, 26.174], [4.284, 10.534, 24.787], [2.532, 4.168, 25.074], [7.441, 1.044, 21.677], [9.624, 6.871, 23.038], [2.09, 1.623, 22.226], [0.574, 8.462, 21.15], [6.032, 9.421, 25.072], [9.532, 9.424, 25.06], [4.022, 2.598, 22.468], [0.652, 9.042, 19.02], [6.055, 3.708, 22.794], [4.283, 6.754, 26.171], [2.526, 8.052, 26.541], [9.525, 2.804, 26.552], [7.778, 8.009, 24.581], [0.991, 1.831, 19.101], [2.578, 4.025, 22.994], [9.534, 5.614, 26.594], [4.282, 5.283, 24.781], [1.014, 1.336, 15.313], [9.533, 8.055, 26.531], [5.971, 10.333, 21.268], [4.279, 2.755, 24.591], [2.531, 9.42, 25.066], [5.444, 1.051, 19.684], [0.396, 3.396, 20.402], [9.554, 9.372, 22.978], [2.381, 7.954, 19.256], [8.052, 2.648, 22.486], [9.534, 0.36, 26.592], [6.033, 5.608, 26.594], [6.063, 8.99, 22.946], [1.234, 0.145, 17.872], [6.024, 4.835, 20.964], [2.528, 0.357, 26.595], [4.567, 8.781, 20.793], [7.782, 5.286, 24.778], [0.785, 8.008, 24.577], [6.03, 2.8, 26.545], [9.531, 4.171, 25.075], [8.071, 6.437, 20.746], [6.265, 7.282, 18.78], [7.673, 3.813, 17.404], [6.058, 3.944, 18.874], [8.088, 7.924, 19.169], [4.145, 7.689, 19.094], [6.942, 10.224, 17.047], [4.527, 9.228, 18.208], [6.213, 6.833, 16.784], [1.155, 10.078, 15.858], [4.962, 10.038, 16.345], [8.828, 2.558, 16.23], [4.577, 3.454, 20.736], [4.781, 2.374, 18.714], [9.09, 4.862, 18.376], [1.11, 3.149, 17.415], [3.871, 3.945, 17.507], [0.648, 5.857, 21.453], [2.085, 4.179, 15.16], [3.025, 2.154, 19.203], [5.564, 8.241, 15.632], [4.796, 8.253, 10.804], [10.017, 5.092, 15.756], [0.888, 7.367, 22.548], [8.228, 7.342, 17.125], [8.496, 0.653, 17.462], [2.595, 6.757, 22.788], [2.951, 9.837, 15.857], [2.286, 4.407, 16.895], [10.102, 6.553, 17.072], [1.536, 5.902, 17.551], [4.489, 6.329, 20.537], [4.731, 0.828, 22.364], [10.068, 3.208, 13.391], [9.519, 10.547, 16.16], [7.538, 8.919, 20.832], [9.145, 6.71, 10.285], [10.025, 7.152, 19.11], [9.034, 9.686, 18.668], [0.524, 8.421, 17.013], [4.218, 6.607, 17.642], [0.665, 9.152, 14.501], [9.523, 1.68, 18.609], [5.333, 0.422, 14.578]]}, "run_times": ["melt and quench of 2 cells with the learned potential PET-MAD, 64 runs (186 atoms): 2,515 to 9,291 s each on 4 vCPUs (AMD EPYC, Intel Xeon).", "r²SCAN relaxation, 127 runs (186 atoms): 167 to 864 s each on 16 vCPUs (AMD EPYC, Intel Xeon).", "HSE06 single point, 4 runs (186 atoms): 613 to 890 s each on 16 vCPUs (AMD EPYC)."]}